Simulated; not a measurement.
{"formula": "YNi2Ga3", "space_group": "Cmcm", "property": "plasma frequency and Fermi velocity", "method": {"name": "r²SCAN", "program": "The DFT code and BoltzTraP2 26.3.1", "known_error": "In our tests on 28 metals, its plasma frequencies missed the measured ones by 13% in the median and were mostly too high, most of all in the magnets Fe and FeSn, at 1.7 and 2.6 times the measured."}, "notes": ["BoltzTraP2 interpolated the bands from 464 irreducible k-points. The sums over the Fermi surface are at 300 K, without spin–orbit coupling. The plasma frequency is Drude's, unscreened. All electrons are taken to have one mean free path λ, which isn't calculated. Correlations that make electrons heavier are left out."], "structure": {"cell": {"a": 9.511, "b": 7.779, "c": 5.099}, "sites": [["Y", "4c", 0, 0.1602, 0.25], ["Ni", "8e", 0.2868, 0, 0], ["Ga", "4c", 0, 0.5499, 0.25], ["Ga", "8g", 0.1836, 0.7805, 0.25]], "relaxed_in": "r²SCAN", "starting_structure": "a calculated one from the Alexandria database"}, "values": {"plasma_frequency_eV": 3.81, "rms_fermi_velocity_1e5_m_per_s": 4.39, "resistivity_times_mean_free_path_1e-16_ohm_m2": 16.3, "lowest_plasma_frequency_eV": 3.22, "highest_plasma_frequency_eV": 4.17, "resistivity_times_mean_free_path_along_best_axis_1e-16_ohm_m2": 13.6, "resistivity_times_mean_free_path_along_worst_axis_1e-16_ohm_m2": 20.8}, "ground_state": {"method": "r²SCAN", "program": "dft", "energy_above_hull_meV_per_atom": 25, "magnetic_order": "none"}, "notes_on_the_results": {"notes": ["The plasma frequency is 4.17 eV along b, 3.96 along a and 3.22 along c, with a root mean square of 3.81. On their own k-mesh, these sums have 0.45 states per eV and atom at the Fermi level.", "The resistivity times λ is 13.6 × 10⁻¹⁶ Ω m² along b, 16.1 along a and 20.8 along c, with a harmonic mean of 16.3.", "The remaining notes are on the crystal's structure and ground state.", "Another structure of this formula, one from OQMD in space group P6/mmm, lies 17 meV per atom below the crystal."]}, "run_times": {"this_property": ["r²SCAN single point with band energies, 5 runs (12 atoms, 240 k-points): from 14 s (bands at 80 k-points) to 41 s (bands at 320 k-points) on 16 vCPUs (Intel Xeon), summing to 1.9 min.", "BoltzTraP2, band interpolation and Boltzmann transport, 3 runs (12 atoms, 6 bands): from 5 s (80 irreducible k-points) to 6 s (464 irreducible k-points) on 4 vCPUs (AMD EPYC), summing to 16 s.", "Together these used 32 vCPU-minutes."]}}